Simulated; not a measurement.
{"formula": "Tb3Si2O6Cl5", "space_group": "C2/m", "property": "band gap", "method": {"name": "HSE06, without phonons or spin–orbit coupling", "program": "our DFT code"}, "notes": ["Real 4f levels can lie within the gap, and absorb light below it.", "Coordinates of k are in the reciprocal axes of the conventional cell.", "The remaining notes are on the crystal's structure and ground state.", "Tb is calculated as trivalent, with its 4f electrons held in the core, so their moment and levels are left out. Its PAW file is pslibrary's, regenerated with an added f projector that was set by agreement with VASP."], "values": {"band_gap_eV": 6.18, "gap_type": "indirect", "valence_top_at": "Γ", "conduction_bottom_at": "zone-boundary point k = (1, 0, −0.5)", "least_direct_gap_eV": 6.24, "least_direct_gap_at": "zone-boundary point k = (0, 0, 0.5)"}, "structure": {"cell": {"a": 10.576, "b": 10.418, "c": 11.677, "beta": 103.21}, "sites": [["Tb", "4e", 0.25, 0.25, 0], ["Tb", "8j", 0.1669, 0.2486, 0.6694], ["Si", "8j", 0.0363, 0.1453, 0.144], ["O", "4g", 0, 0.142, 0], ["O", "4i", 0.0479, 0, 0.1935], ["O", "8j", 0.0872, 0.2187, 0.8281], ["O", "8j", 0.1744, 0.2177, 0.1718], ["Cl", "4i", 0.2233, 0, 0.6658], ["Cl", "4i", 0.3133, 0, 0.0029], ["Cl", "4i", 0.3779, 0, 0.3581], ["Cl", "8j", 0.1055, 0.2189, 0.4201]], "relaxed_in": "r²SCAN", "starting_structure": "a calculated one from the Materials Project"}, "ground_state": {"method": "r²SCAN", "program": "our DFT code", "energy_above_hull_meV_per_atom": 0, "band_gap_eV": 5.22, "magnetic_order_without_4f_moments": "none"}, "notes_on_the_results": {"notes": ["The remaining notes are on the crystal's structure and ground state.", "Tb's filled 4f level can really lie above the anions' bands, and narrow the gap greatly. Tb₂O₃'s measured optical gap is 3.8 eV (quoted by Gillen et al., arXiv:1208.0503), while in our test HSE06 gave 5.1 with Tb's 4f shell frozen."], "on_the_method": {"known_error": "In our tests on 19 crystals other than halides to which it gave over 6 eV, HSE06 missed the measured gap, mostly an edge of absorption, by 0.65 eV on average, and was usually too narrow."}}, "run_times": {"this_property": ["Our DFT code, HSE06 single point with band energies (32 atoms, 12 k-points, bands at 4 k-points): 7.3 min on 16 vCPUs (AMD EPYC)."]}}